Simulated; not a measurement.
{"material": "KTaO₃/AgTa₀.₇₅Nb₀.₂₅O₃ on AgTa₀.₇₅Nb₀.₂₅O₃(001)", "family": "junctions of perovskite oxides", "design": {"substrate": "AgTa0.75Nb0.25O3", "face": "001", "first": "KTaO3", "second": "AgTa0.75Nb0.25O3"}, "junction": "KTaO₃/AgTa₀.₇₅Nb₀.₂₅O₃ on AgTa₀.₇₅Nb₀.₂₅O₃(001)", "structure": "perovskite", "substrate": "AgTa₀.₇₅Nb₀.₂₅O₃", "face": "(001)", "method": {"program": "dft", "version": "0.2.0 for most permittivities and relaxations of superlattices", "settings": "PAW at 520 eV. Each layer is relaxed in r²SCAN as a strained bulk crystal. Its band edges are those of a dielectric-dependent hybrid, which is PBE0 with its share of exact exchange set once to the inverse of the layer's electronic permittivity in r²SCAN. r²SCAN adds the shifts from a finer k-mesh and from spin–orbit coupling. The potentials at the atoms of an r²SCAN superlattice line up the two layers, whose middles are held while the interfaces relax, and the barriers are the mean of its two interfaces'."}, "check_against_measurements": {"summary": "The barrier for holes was compared with five measured junctions (Schafranek et al., 2011; Treske et al., 2015; Baniecki et al., 2017; Kim et al., 2019; Hoffmann et al., 2026), which are too few for a verdict. Two of the five are photoemission values that their authors think 0.3 and 0.4 eV too small, and two more junctions were left out since laboratories disagree. Its mean error was 0.58 eV in a value, more than the measured values' mean size of 0.34 eV, and 0.43 eV in a change between two junctions, which beats predicting no change (0.73 eV) only through one of the five. Two barriers calculated as 1.1 eV were measured as 0.16 and 0.30 eV, and one calculated as −0.54 eV as 0.15 eV. HSE06, which hadn't been chosen beforehand, did better on the same five, with 0.37 eV in a value and 0.16 eV in a change. The barrier for electrons did worse than predicting no change, with a mean error of 1.2 eV on six junctions, whose values were derived from valence offsets and gaps, or from tunnelling fits that their authors call underestimates (Kim et al., 2017 and 2019; Cho et al., 2021). Alloys and the gaps are unchecked.", "properties": {"barrier for holes": {"bar": "missed, with too few cases, an error in a change of 0.43 eV, against a bar of 0.35 and 0.73 for predicting no change, and an error in a value of 0.58 eV, against a bar of 0.17", "least_change_taken_as_resolved": "0.75 eV"}}, "failed": {"barrier for electrons": "an error in a change of 0.83 eV, against a bar of 0.13 and 0.27 for predicting no change"}}, "warnings": "An alloy is one small ordered cell, the interfaces are undoped, and the atoms don't vibrate. Whether a layer could be grown, or would relax its strain, separate or take another structure, is untested. Each bulk layer keeps a centre of inversion, so a ferroelectric is calculated unpolarised. The superlattice's free planes can polarise. In five junctions with a titanate, barring their moves in the plane changed the r²SCAN line-up by up to 0.05 eV. Relaxed in the DFT code's r²SCAN, eleven alloys' lattice constants lay from 0.1% below to 0.8% above the interpolated ones, so an alloy's strains can be out by that much. Two B cations in equal amounts are in rock-salt order, whose gap may be far from a random alloy's. The layers share an AO plane at one interface and a BO₂ plane at the other, and the barriers are the mean of the two. Those planes leave no charge even where the cations' valences differ, so any electron gas is left out.", "definitions": "The barrier for electrons is the second layer's conduction edge less the first's, and that for holes is the first's valence edge less the second's. Of the four methods, the last is the result, and the only one that the check against measurements speaks of. The substrate only sets the lattice in the plane. Strain is positive under tension, against a lattice that in an alloy is interpolated linearly between calculated ones.", "barriers_from_the_first_layer_into_the_second_eV": {"r²SCAN": {"electrons": -0.19, "holes": -0.491}, "HSE06": {"electrons": -0.203, "holes": -0.375}, "dielectric-dependent hybrid": {"electrons": -0.305, "holes": -0.665}, "that hybrid with spin–orbit coupling": {"electrons": -0.176, "holes": -0.752}}, "calculated_alignment": "straddling (type I)", "layers": [{"material": "KTaO₃", "is_an_ordered_model_of_an_alloy": false, "strains_along_the_cell_vectors_in_the_plane_percent": [-1.58, -1.58], "principal_strains_in_the_plane_percent": [-1.58, -1.58], "strain_along_the_growth_percent": 0.59, "mean_bonds_A": {"Ta–O": 1.978}, "mean_B_O_B_angles_degrees": {"in the plane": 179.9, "across the plane": 180.0}, "electronic_permittivity_r2scan": 4.87, "share_of_exact_exchange": 0.205, "orbitals_of_the_edges_r2scan": {"valence": {"O 2p": 1.0}, "conduction": {"Ta 5d": 1.0}}, "gap_eV": {"r²SCAN": 2.668, "HSE06": 3.626, "dielectric-dependent hybrid": 3.977, "that hybrid with spin–orbit coupling": 3.831}, "structure_before_relaxing_A": {"symbols": ["O", "O", "O", "O", "O", "O", "O", "O", "O", "O", "O", "O", "Ta", "Ta", "Ta", "Ta", "K", "K", "K", "K"], "cell": [[5.554, 0.0, 0.0], [0.0, 5.554, 0.0], [0.0, 0.0, 8.056481]], "positions": [[1.24965, 1.52735, -0.201422], [4.02665, 1.24965, 0.201422], [1.52735, 4.30435, -0.201422], [4.30435, 4.02665, 0.201422], [0.277686, 0.0, 2.01412], [2.499314, 2.777, 2.01412], [1.24965, 1.52735, 4.229663], [4.02665, 1.24965, 3.826818], [1.52735, 4.30435, 4.229663], [4.30435, 4.02665, 3.826818], [-0.277686, 0.0, 6.042361], [3.054686, 2.777, 6.042361], [0.0, 0.0, 0.0], [2.777, 2.777, 0.0], [0.0, 0.0, 4.028241], [2.777, 2.777, 4.028241], [2.777, 0.0, 2.01412], [0.0, 2.777, 2.01412], [2.777, 0.0, 6.042361], [0.0, 2.777, 6.042361]]}, "structure_after_relaxing_A": {"symbols": ["O", "O", "O", "O", "O", "O", "O", "O", "O", "O", "O", "O", "Ta", "Ta", "Ta", "Ta", "K", "K", "K", "K"], "cell": [[5.554, 0.0, 0.0], [0.0, 5.554, 0.0], [0.0, 0.0, 8.026729]], "positions": [[1.387202, 1.389788, 8.026023], [4.164202, 1.387212, 0.000706], [1.389798, 4.166788, 8.026023], [4.166798, 4.164212, 0.000706], [0.000754, 2.8e-05, 2.006682], [2.776246, 2.777028, 2.006682], [1.387202, 1.389788, 4.014071], [4.164202, 1.387212, 4.012658], [1.389798, 4.166788, 4.014071], [4.166798, 4.164212, 4.012658], [5.553246, -2.8e-05, 6.020047], [2.777754, 2.776972, 6.020047], [0.0, -0.0, 0.0], [2.777, 2.777, 0.0], [0.0, -0.0, 4.013364], [2.777, 2.777, 4.013364], [2.776996, -0.000105, 2.006682], [4e-06, 2.776895, 2.006682], [2.777004, 0.000105, 6.020047], [-4e-06, 2.777105, 6.020047]]}}, {"material": "AgTa₀.₇₅Nb₀.₂₅O₃", "is_an_ordered_model_of_an_alloy": true, "strains_along_the_cell_vectors_in_the_plane_percent": [0.0, 0.0], "principal_strains_in_the_plane_percent": [0.0, 0.0], "strain_along_the_growth_percent": 0.06, "mean_bonds_A": {"Ta–O": 1.99, "Nb–O": 1.992}, "mean_B_O_B_angles_degrees": {"in the plane": 161.0, "across the plane": 162.0}, "electronic_permittivity_r2scan": 6.2, "share_of_exact_exchange": 0.161, "orbitals_of_the_edges_r2scan": {"valence": {"O 2p": 0.436, "Ag 4d": 0.559}, "conduction": {"O 2p": 0.006, "Ta 5d": 0.428, "Nb 4d": 0.548, "Ag 4d": 0.013}}, "gap_eV": {"r²SCAN": 1.987, "HSE06": 3.048, "dielectric-dependent hybrid": 3.006, "that hybrid with spin–orbit coupling": 2.903}, "structure_before_relaxing_A": {"symbols": ["O", "O", "O", "O", "O", "O", "O", "O", "O", "O", "O", "O", "Ta", "Ta", "Ta", "Nb", "Ag", "Ag", "Ag", "Ag"], "cell": [[5.554, 0.0, 0.0], [0.0, 5.554, 0.0], [0.0, 0.0, 7.855]], "positions": [[1.24965, 1.52735, -0.196364], [4.02665, 1.24965, 0.196364], [1.52735, 4.30435, -0.196364], [4.30435, 4.02665, 0.196364], [0.277716, 0.0, 1.96375], [2.499284, 2.777, 1.96375], [1.52735, 1.24965, 4.123864], [4.30435, 1.52735, 3.731136], [1.24965, 4.02665, 4.123864], [4.02665, 4.30435, 3.731136], [-0.277716, 0.0, 5.89125], [3.054716, 2.777, 5.89125], [0.0, 0.0, 0.0], [2.777, 2.777, 0.0], [0.0, 0.0, 3.9275], [2.777, 2.777, 3.9275], [2.777, 0.0, 1.96375], [0.0, 2.777, 1.96375], [2.777, 0.0, 5.89125], [0.0, 2.777, 5.89125]]}, "structure_after_relaxing_A": {"symbols": ["O", "O", "O", "O", "O", "O", "O", "O", "O", "O", "O", "O", "Ta", "Ta", "Ta", "Nb", "Ag", "Ag", "Ag", "Ag"], "cell": [[5.554, 0.0, 0.0], [0.0, 5.554, 0.0], [5.4e-05, 0.137468, 7.859744]], "positions": [[1.220832, 1.692155, 7.638835], [3.997865, 1.222162, 0.220636], [1.556188, 4.469306, 7.639108], [4.333221, 3.999313, 0.220909], [0.311381, 0.032591, 1.964903], [2.464593, 2.80985, 1.96371], [1.564217, 1.28115, 4.149728], [4.343624, 1.631468, 3.709108], [1.210429, 4.06, 4.150636], [3.989836, 4.410318, 3.710017], [5.242673, 0.104877, 5.894842], [3.089461, 2.881618, 5.896034], [-0.0, 0.0, -0.0], [2.777, 2.777, 0.0], [2.7e-05, 0.068734, 3.929872], [2.777027, 2.845734, 3.929872], [2.770725, 0.036193, 1.967898], [0.008918, 2.812525, 1.967202], [2.783328, 0.101275, 5.891846], [-0.008864, 2.878943, 5.892542]]}}], "superlattice": {"thicknesses_A": {"AgTa₀.₇₅Nb₀.₂₅O₃": 21.6, "KTaO₃": 26.1}, "atoms_held": [1, 3, 6, 8, 11, 14, 17, 20, 23, 26, 29, 31, 34, 36, 39, 42, 45, 48, 51, 53, 56, 59, 63, 66, 70, 73, 76, 79, 82, 85, 89, 92, 95, 98, 102, 105, 108, 111, 115, 118], "structure_before_relaxing_A": {"symbols": ["O", "O", "O", "O", "O", "O", "O", "O", "O", "O", "O", "O", "O", "O", "O", "O", "O", "O", "O", "O", "O", "O", "O", "O", "O", "O", "O", "O", "O", "O", "O", "O", "O", "Ta", "Ta", "Ta", "Ta", "Ta", "Ta", "Ta", "Ta", "Nb", "Nb", "Nb", "Ag", "Ag", "Ag", "Ag", "Ag", "Ag", "Ag", "Ag", "Ag", "Ag", "Ag", "O", "O", "O", "O", "O", "O", "O", "O", "O", "O", "O", "O", "O", "O", "O", "O", "O", "O", "O", "O", "O", "O", "O", "O", "O", "O", "O", "O", "O", "O", "O", "O", "O", "O", "O", "O", "O", "O", "O", "Ta", "Ta", "Ta", "Ta", "Ta", "Ta", "Ta", "Ta", "Ta", "Ta", "Ta", "Ta", "Ta", "K", "K", "K", "K", "K", "K", "K", "K", "K", "K", "K", "K", "K"], "cell": [[5.554, 0.0, 0.0], [0.0, 5.554, 0.0], [0.000148, 0.378037, 47.701165]], "positions": [[1.220927, 1.932724, 47.480256], [1.220832, 1.692155, 7.638835], [1.220886, 1.829623, 15.498579], [3.997919, 1.35963, 8.08038], [3.997973, 1.497098, 15.940124], [1.556283, 4.709875, 47.480529], [1.556188, 4.469306, 7.639108], [1.556242, 4.606774, 15.498852], [4.333275, 4.136781, 8.080653], [4.333329, 4.274249, 15.940397], [0.311381, 0.032591, 1.964903], [0.311435, 0.170059, 9.824647], [0.311489, 0.307527, 17.684391], [2.464593, 2.80985, 1.96371], [2.464647, 2.947318, 9.823454], [2.464701, 3.084786, 17.683198], [1.564217, 1.28115, 4.149728], [1.564271, 1.418618, 12.009472], [1.564325, 1.556086, 19.869216], [4.343624, 1.631468, 3.709108], [4.343678, 1.768936, 11.568852], [4.343732, 1.906404, 19.428596], [1.210429, 4.06, 4.150636], [1.210483, 4.197468, 12.01038], [1.210537, 4.334936, 19.870124], [3.989836, 4.410318, 3.710017], [3.98989, 4.547786, 11.569761], [3.989944, 4.685254, 19.429505], [5.242673, 0.104877, 5.894842], [5.242727, 0.242345, 13.754586], [3.089461, 2.881618, 5.896034], [3.089515, 3.019086, 13.755778], [3.089569, 3.156554, 21.615522], [0.0, 0.0, -0.0], [5.4e-05, 0.137468, 7.859744], [0.000108, 0.274936, 15.719488], [2.777054, 2.914468, 7.859744], [2.777108, 3.051936, 15.719488], [2.7e-05, 0.068734, 3.929872], [8.1e-05, 0.206202, 11.789616], [0.000135, 0.34367, 19.64936], [2.777027, 2.845734, 3.929872], [2.777081, 2.983202, 11.789616], [2.777135, 3.12067, 19.64936], [2.770725, 0.036193, 1.967898], [2.770779, 0.173661, 9.827642], [2.770833, 0.311129, 17.687386], [0.008918, 2.812525, 1.967202], [0.008972, 2.949993, 9.826946], [0.009026, 3.087461, 17.68669], [2.783328, 0.101275, 5.891846], [2.783382, 0.238743, 13.75159], [5.545136, 2.878943, 5.892542], [5.54519, 3.016411, 13.752286], [5.545244, 3.153879, 21.61203], [1.387351, 1.767825, 23.620272], [1.387351, 1.767825, 31.647001], [1.387351, 1.767825, 39.67373], [4.164351, 1.765249, 23.621684], [4.164351, 1.765249, 31.648413], [4.164351, 1.765249, 39.675142], [4.164202, 1.387212, 0.000706], [1.389947, 4.544825, 23.620272], [1.389946, 4.544825, 31.647001], [1.389947, 4.544825, 39.67373], [4.166946, 4.542249, 23.621684], [4.166946, 4.542249, 31.648413], [4.166946, 4.542249, 39.675142], [4.166798, 4.164212, 0.000706], [0.000903, 0.378065, 25.62766], [0.000903, 0.378065, 33.654389], [0.000903, 0.378065, 41.681118], [2.776394, 3.155065, 25.62766], [2.776394, 3.155065, 33.654389], [2.776394, 3.155065, 41.681118], [1.387351, 1.767825, 27.635049], [1.387351, 1.767825, 35.661778], [1.387351, 1.767825, 43.688507], [4.164351, 1.765249, 27.633636], [4.164351, 1.765249, 35.660365], [4.164351, 1.765249, 43.687094], [1.389947, 4.544825, 27.635049], [1.389947, 4.544825, 35.661778], [1.389947, 4.544825, 43.688507], [4.166946, 4.542249, 27.633636], [4.166946, 4.542249, 35.660365], [4.166946, 4.542249, 43.687094], [5.553394, 0.378009, 21.614296], [5.553394, 0.378009, 29.641025], [5.553394, 0.378009, 37.667754], [5.553394, 0.378009, 45.694483], [2.777902, 3.155009, 29.641025], [2.777902, 3.155009, 37.667754], [2.777903, 3.155009, 45.694483], [0.000149, 0.378037, 23.620978], [0.000149, 0.378037, 31.647707], [0.000149, 0.378037, 39.674436], [2.777148, 3.155037, 23.620978], [2.777148, 3.155037, 31.647707], [2.777149, 3.155037, 39.674436], [2.777, 2.777, 0.0], [0.000149, 0.378037, 27.634342], [0.000149, 0.378037, 35.661071], [0.000149, 0.378037, 43.6878], [2.777148, 3.155037, 27.634342], [2.777148, 3.155037, 35.661071], [2.777148, 3.155037, 43.6878], [2.777144, 0.377932, 25.62766], [2.777144, 0.377932, 33.654389], [2.777144, 0.377932, 41.681118], [0.000153, 3.154932, 25.62766], [0.000153, 3.154932, 33.654389], [0.000153, 3.154932, 41.681118], [2.777152, 0.378142, 21.614296], [2.777152, 0.378142, 29.641025], [2.777152, 0.378142, 37.667754], [2.777152, 0.378142, 45.694483], [0.000145, 3.155142, 29.641025], [0.000145, 3.155142, 37.667754], [0.000145, 3.155142, 45.694483]]}, "structure_after_relaxing_A": {"symbols": ["O", "O", "O", "O", "O", "O", "O", "O", "O", "O", "O", "O", "O", "O", "O", "O", "O", "O", "O", "O", "O", "O", "O", "O", "O", "O", "O", "O", "O", "O", "O", "O", "O", "Ta", "Ta", "Ta", "Ta", "Ta", "Ta", "Ta", "Ta", "Nb", "Nb", "Nb", "Ag", "Ag", "Ag", "Ag", "Ag", "Ag", "Ag", "Ag", "Ag", "Ag", "Ag", "O", "O", "O", "O", "O", "O", "O", "O", "O", "O", "O", "O", "O", "O", "O", "O", "O", "O", "O", "O", "O", "O", "O", "O", "O", "O", "O", "O", "O", "O", "O", "O", "O", "O", "O", "O", "O", "O", "O", "Ta", "Ta", "Ta", "Ta", "Ta", "Ta", "Ta", "Ta", "Ta", "Ta", "Ta", "Ta", "Ta", "K", "K", "K", "K", "K", "K", "K", "K", "K", "K", "K", "K", "K"], "cell": [[5.554, 0.0, 0.0], [0.0, 5.554, 0.0], [0.000148, 0.378037, 47.701165]], "positions": [[1.355718, 1.800073, 47.594548], [1.220832, 1.692155, 7.638835], [1.200156, 1.849545, 15.530742], [3.997919, 1.35963, 8.08038], [3.97289, 1.470893, 15.937429], [1.415154, 4.576383, 47.586529], [1.556188, 4.469306, 7.639108], [1.577641, 4.627495, 15.500855], [4.333275, 4.136781, 8.080653], [4.366129, 4.242326, 15.909449], [0.210989, -0.013439, 1.973879], [0.311435, 0.170059, 9.824647], [0.255335, 0.29289, 17.68362], [2.558872, 2.782627, 1.972357], [2.464647, 2.947318, 9.823454], [2.522504, 3.157788, 17.676146], [1.61172, 1.240955, 4.117466], [1.564271, 1.418618, 12.009472], [1.557149, 1.566508, 19.710525], [4.400531, 1.697203, 3.737779], [4.343678, 1.768936, 11.568852], [4.345634, 1.920119, 19.524866], [1.159185, 4.022147, 4.121694], [1.210483, 4.197468, 12.01038], [1.190542, 4.321581, 19.865132], [3.929887, 4.475719, 3.747145], [3.98989, 4.547786, 11.569761], [3.9617, 4.719509, 19.521989], [5.254093, 0.0918, 5.896231], [5.242727, 0.242345, 13.754586], [3.074734, 2.870865, 5.897321], [3.089515, 3.019086, 13.755778], [2.920804, 3.101384, 21.638918], [0.013639, 0.02948, -0.003023], [5.4e-05, 0.137468, 7.859744], [0.003969, 0.232165, 15.715456], [2.777054, 2.914468, 7.859744], [2.779095, 3.014864, 15.71936], [0.013232, 0.204299, 3.935213], [8.1e-05, 0.206202, 11.789616], [-0.007729, 0.242881, 19.649763], [2.755086, 2.989186, 3.933826], [2.777081, 2.983202, 11.789616], [2.773965, 3.021777, 19.64783], [2.78915, 0.124106, 1.946917], [2.770779, 0.173661, 9.827642], [2.763164, 0.268624, 17.680256], [-0.01684, 2.88596, 1.939872], [0.008972, 2.949993, 9.826946], [0.012411, 3.044061, 17.697685], [2.791071, 0.138481, 5.909802], [2.783382, 0.238743, 13.75159], [5.531121, 2.904339, 5.906076], [5.54519, 3.016411, 13.752286], [5.554531, 3.075797, 21.663834], [1.389273, 1.746534, 23.609753], [1.387351, 1.767825, 31.647001], [1.388199, 1.76877, 39.669644], [4.157062, 1.737342, 23.705639], [4.164351, 1.765249, 31.648413], [4.165156, 1.768955, 39.677555], [4.120151, 1.347444, 0.077831], [1.37803, 4.512651, 23.57446], [1.389946, 4.544825, 31.647001], [1.388237, 4.545822, 39.669413], [4.157447, 4.532197, 23.665124], [4.166946, 4.542249, 31.648413], [4.165066, 4.545697, 39.67735], [4.204596, 4.125111, 0.070703], [0.032306, 0.354125, 25.634832], [0.000903, 0.378065, 33.654389], [0.011019, 0.381723, 41.678859], [2.753515, 3.152735, 25.635848], [2.776394, 3.155065, 33.654389], [2.763938, 3.159461, 41.678805], [1.390718, 1.756763, 27.645573], [1.387351, 1.767825, 35.661778], [1.387724, 1.772316, 43.703966], [4.167654, 1.756453, 27.625953], [4.164351, 1.765249, 35.660365], [4.164778, 1.773914, 43.66264], [1.390879, 4.533601, 27.653649], [1.389947, 4.544825, 35.661778], [1.386171, 4.54922, 43.705334], [4.168076, 4.533306, 27.633274], [4.166946, 4.542249, 35.660365], [4.163081, 4.550899, 43.664253], [5.466192, 0.432424, 21.635903], [5.550477, 0.374705, 29.643597], [5.553394, 0.378009, 37.667754], [5.496523, 0.385656, 45.690182], [2.783344, 3.148162, 29.643742], [2.777902, 3.155009, 37.667754], [2.831027, 3.158456, 45.689504], [-0.005857, 0.349002, 23.629152], [0.000149, 0.378037, 31.647707], [0.000461, 0.380362, 39.674137], [2.786583, 3.119877, 23.632274], [2.777148, 3.155037, 31.647707], [2.775885, 3.157413, 39.672887], [2.760542, 2.808627, -0.006532], [0.003214, 0.366505, 27.638737], [0.000149, 0.378037, 35.661071], [-0.00419, 0.386804, 43.686049], [2.776981, 3.144708, 27.640209], [2.777148, 3.155037, 35.661071], [2.778825, 3.163572, 43.6836], [2.777275, 0.359202, 25.640965], [2.777144, 0.377932, 33.654389], [2.775918, 0.383037, 41.678046], [0.002253, 3.137268, 25.633757], [0.000153, 3.154932, 33.654389], [-0.000636, 3.160062, 41.678005], [2.764743, 0.304732, 21.664578], [2.77843, 0.372916, 29.644382], [2.777152, 0.378142, 37.667754], [2.776622, 0.393933, 45.684036], [0.000646, 3.149611, 29.644097], [0.000145, 3.155142, 37.667754], [-0.003787, 3.170346, 45.684021]]}}, "run_times": ["r²SCAN relaxation of a strained layer in the DFT code, 4 runs (20 atoms): 18 to 35 s each on 16 vCPUs (AMD EPYC).", "r²SCAN bands and permittivity of a strained layer in the DFT code, 2 runs (20 atoms): 44 to 135 s each on 16 vCPUs (AMD EPYC).", "r²SCAN, HSE06, dielectric-dependent hybrid and spin–orbit levels of a strained layer in the DFT code, 2 runs (20 atoms): 153 to 256 s each on 16 vCPUs (AMD EPYC, Intel Xeon).", "r²SCAN relaxation of the superlattice (120 atoms): 342 s on 16 vCPUs (Intel Xeon)."]}